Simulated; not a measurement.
{"formula": "CaPdP2O7", "space_group": "Imma", "property": "point defect", "of": {"defect": "La on Ca's site"}, "method": {"name": "DD-RSH-CAM supercell at one k-point, with the atoms held where r²SCAN left them after a search in PBEsol, and corrected for its size", "program": "VASP 6.6.1, with our DFT code for the band gap and the permittivities, and pydefect 0.10.1 for the correction", "known_error": "Seventeen donors' levels were 0.19 eV from measured ones on average, but the six deeper than 0.1 eV were 0.4 off and the worst 1.7."}, "notes": ["Charges from +1 to −1 were calculated, in a supercell of 110 atoms whose images lie 11.5 Å apart. There, at one mean-value k-point, away from Γ, VASP relaxed ten defect structures with PBEsol, and then, with r²SCAN, the best at each charge that the defect held. A relaxation stops, often at its first step in the second functional, once it is predicted to gain under 4 meV more in the first or 8 meV in the second, and that gain is counted. One that runs out of steps may have up to 50 meV left. The size correction (after Kumagai and Oba) uses a static permittivity of 6.6 to 15.7 by axis.", "Only the nearest neighbours are listed, so longer bonds may be left out."], "caution": "Some of these results are doubtful; see the notes after them.", "values": {"host_band_gap_eV": 5.04, "stable_charges": [1, 0], "transition_levels": [{"charges": "+1/0", "above_valence_band_eV": 3.56, "below_conduction_band_eV": 1.48}]}, "structure": {"cell": {"a": 5.873, "b": 12.963, "c": 7.26}, "sites": [["Ca", "4a", 0, 0, 0], ["Pd", "4c", 0.25, 0.25, 0.25], ["P", "8h", 0, 0.1398, 0.5616], ["O", "4e", 0, 0.25, 0.6632], ["O", "8h", 0, 0.0574, 0.7031], ["O", "16j", 0.2192, 0.1374, 0.4434]], "relaxed_in": "r²SCAN", "starting_structure": "a calculated one from the Materials Cloud three-dimensional crystals database, as copied in the data set Massive Atomic Diversity"}, "ground_state": {"method": "r²SCAN", "program": "our DFT code", "energy_above_hull_meV_per_atom": 0, "magnetic_order": "none"}, "notes_on_the_results": {"notes": ["VASP then ran DD-RSH-CAM on two of the defect's structures and on the perfect cell, with the atoms held. Those are the states that were stable in r²SCAN or might become so, with any other spin that lay lowest in PBEsol but that neither of the two could hold, and the hybrid hasn't tested any other charge. The valence-band top is the perfect cell's highest level, moved by r²SCAN's step from its k-point to the true top, and the gap of 5.0 eV is DD-RSH-CAM's by our DFT code. DD-RSH-CAM's share of exact exchange falls from 100% at short range to 30% at long range, which is the inverse of the crystal's electronic permittivity, and is half way between at 0.3 Å. Where a band edge is made of d levels whose shell isn't full, DD-RSH-CAM's gap can be far too wide: by 1 to 3 eV in the monoxides from MnO to NiO (Liu et al., 2020, J. Phys.: Condens. Matter 32, 015502). In our tests it is 0.7 eV too wide in TiO₂, whose shell is empty, and in LiCoO₂, whose cobalt has no moment, it is 6.5 eV where HSE06 gives 4.2.", "As the Fermi level rises through the gap, the defect's charge goes from +1 to 0. (+1/0) lies 3.56 eV above the valence-band top and 1.48 eV below the conduction-band bottom. No negative state was found to be stable in the gap.", "Counting from the valence-band top, the study from r²SCAN's energies, in HSE06's gap of 2.4 eV, has (+1/0) not settled.", "At a charge of +1, it has 6 O at 2.33 to 2.51 Å, where Ca had 6 O at 2.28 to 2.46 Å. At a charge of 0, with one unpaired electron and 81% of the atoms' spin on one Pd, it has 6 O at 2.33 to 2.50 Å, where Ca had 6 O at 2.28 to 2.46 Å.", "At a charge of 0, DD-RSH-CAM leaves a force of 2.8 eV/Å, net of any in the perfect cell, on an atom, so that state might gain up to some tenths of an eV by relaxing.", "Where La has a partly filled d or f shell, its levels are less sure, since its structures and spins come from semilocal functionals, and a hybrid too can misplace such a shell. Not every starting structure settled in the search for a distortion that traps an electron at a charge of +1, so a lower state at a charge of 0 may have been missed. At a charge of −1 the extra electrons spread widely from each of the search's usual starting structures that settled in PBEsol, whose conduction band lies too low. So four distorted starting structures were relaxed again at a k-point where that band lies 0.10 eV higher. None gave a settled structure with those electrons localised in the gap. A DX centre isn't ruled out.", "The remaining notes are on the crystal's structure and ground state.", "In our tests on compounds of Rh, Ir, Pd, Pt or Au with oxygen or a halogen, so narrow a gap in r²SCAN was typically 45 to 65% narrower than HSE06's, which may itself be too wide."]}, "run_times": {"this_property": ["Our DFT code, r²SCAN DFPT permittivity and Born charges with their ground state (22 atoms, 135 k-points, further k-points of its own for the field's response): 2.7 min on 16 vCPUs (AMD EPYC).", "Our DFT code, RPA@r²SCAN dielectric matrix at one q-point with its ground state (22 atoms, 4 k-points, 1,153 empty bands, 150 eV screening cutoff): 24 s on 16 vCPUs (AMD EPYC).", "Our DFT code, DD-RSH-CAM single point (22 atoms, 75 k-points): 3.4 min on 16 vCPUs (Intel Xeon).", "Our DFT code, DD-RSH-CAM's screened stand-in single point with band energies (22 atoms, 75 k-points, bands at 2 k-points): 4.5 min on 16 vCPUs (Intel Xeon).", "Our DFT code, r²SCAN single point (22 atoms, 32 k-points): 9 s on 4 vCPUs (AMD EPYC).", "Our DFT code, HSE06 single point with band energies (22 atoms, 75 k-points, bands at 2 k-points): 2.6 min on 16 vCPUs (AMD EPYC).", "Our DFT code, r²SCAN single point with band energies (22 atoms, 75 k-points, bands at 4 k-points): 14 s on 4 vCPUs (AMD EPYC).", "Our DFT code, r²SCAN DFPT Γ-point phonons, permittivity and Born charges with their ground state (22 atoms, 135 k-points, further k-points of its own for the field's response): 3.1 min on 16 vCPUs (AMD EPYC).", "pydefect, finite-size charge corrections, 13 runs: 2 to 3 s each on 4 vCPUs, summing to 36 s.", "Its runs, timed or not, include those on the perfect crystal, and the semilocal search for the defect's structures."]}}